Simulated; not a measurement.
{"material": "amorphous La₈₄Al₁₆ oxide", "nominal_atomic_percent": {"Al": 6.4, "La": 33.6, "O": 60.0}, "how_its_cells_were_made": "The learned potential PET-MAD-S 1.6 cooled 6 melts of about 100 atoms (starting temperature 3700 to 4200 K) at 80 to 92 K/ps, with its pressure corrected to DFT's, to 45% of their starting temperature, and then to 300 K in a few ps. VASP, in r²SCAN+rVV10 without spin, then relaxed each glass's atoms and volume at 0 K. Springs kept the hot anions from pairing. So fast a quench leaves more disorder than a real glass has, and the composition may really crystallise or unmix.", "cell": "Number 5 of 6. One cell's values scatter about the glass's.", "atoms_in_the_cell": {"Al": 6, "La": 34, "O": 60}, "structure": {"method": "A learned potential's quench, last relaxed in r²SCAN+rVV10 by our DFT code.", "cubic_cell_side_angstrom": 11.921, "positions_angstrom": {"Al": [[2.79, 5.48, 1.36], [9.42, 8.58, 3.74], [7.59, 5.6, 9.21], [5.0, 7.56, 4.98], [3.22, 11.06, 9.47], [1.43, 1.93, 10.48]], "La": [[3.53, 1.01, 4.07], [5.14, 0.55, 0.62], [4.38, 7.47, 8.31], [1.68, 11.43, 0.49], [10.32, 7.57, 9.46], [1.93, 8.18, 11.36], [8.21, 8.54, 6.72], [6.21, 3.84, 6.48], [7.29, 3.73, 11.91], [1.25, 5.35, 8.65], [9.84, 2.95, 8.75], [1.51, 8.63, 6.43], [6.36, 1.5, 9.07], [11.33, 11.53, 9.27], [4.87, 10.69, 6.68], [8.01, 10.48, 9.94], [6.69, 10.01, 3.3], [2.94, 2.01, 7.52], [10.68, 9.49, 0.57], [4.19, 4.36, 10.36], [8.77, 0.13, 6.62], [10.87, 4.92, 11.7], [7.84, 7.16, 0.77], [11.47, 11.25, 3.79], [2.56, 5.06, 5.24], [11.47, 2.43, 5.48], [2.9, 9.17, 3.1], [1.05, 2.98, 2.09], [7.23, 1.44, 3.7], [5.29, 4.45, 2.97], [0.19, 6.83, 2.66], [9.83, 1.3, 0.49], [10.8, 5.85, 6.03], [9.19, 4.35, 3.04]], "O": [[2.94, 6.5, 9.96], [3.45, 11.29, 2.18], [9.91, 3.83, 6.47], [11.88, 7.26, 7.67], [5.16, 2.12, 2.6], [4.34, 5.04, 0.68], [3.14, 0.21, 6.14], [8.5, 6.66, 8.12], [2.74, 4.58, 2.9], [11.68, 7.3, 11.42], [4.88, 5.81, 5.01], [11.48, 4.58, 4.02], [3.61, 8.59, 5.42], [3.44, 10.49, 11.12], [11.6, 1.74, 10.47], [3.97, 3.04, 5.46], [7.09, 10.48, 7.61], [7.22, 5.22, 1.82], [11.39, 11.74, 1.58], [1.17, 9.36, 1.44], [5.86, 6.0, 9.35], [2.52, 7.17, 1.69], [5.63, 11.58, 4.64], [11.0, 0.98, 7.26], [7.15, 3.71, 4.31], [1.23, 4.97, 0.68], [6.99, 1.66, 6.54], [6.54, 11.89, 10.85], [5.48, 2.54, 11.11], [8.18, 2.52, 1.78], [5.27, 8.18, 3.34], [9.81, 9.7, 8.29], [0.96, 6.95, 4.82], [6.0, 8.11, 6.33], [7.58, 3.89, 8.73], [4.75, 3.19, 8.27], [1.3, 10.07, 4.61], [10.84, 3.26, 1.5], [8.71, 0.75, 8.88], [2.06, 1.84, 0.21], [2.12, 3.29, 9.62], [9.25, 3.09, 11.05], [0.43, 9.95, 10.72], [10.98, 5.04, 9.33], [8.86, 8.6, 11.13], [9.7, 1.03, 4.51], [3.12, 9.6, 8.4], [10.97, 8.91, 3.07], [1.06, 1.4, 3.85], [9.34, 7.16, 4.78], [8.43, 8.75, 2.29], [2.76, 6.46, 7.17], [1.19, 3.86, 6.76], [8.33, 5.75, 10.84], [8.81, 9.92, 4.79], [6.9, 11.71, 1.91], [9.86, 11.24, 11.12], [9.93, 6.16, 1.64], [4.43, 0.15, 8.63], [1.89, 0.4, 9.6]]}}, "density": {"method": "The volume that VASP's r²SCAN+rVV10 gave after the learned potential's quench.", "known_error": "It was 4% from the measured density (root mean square) in 45 oxide glasses and dense films.", "g_per_cm3": 5.73}, "thermal_conductivity": {"method": "Calculated by the harmonic theory of Allen and Feldman, in r²SCAN+rVV10 without spin, by our plane-wave PAW DFT code. That relaxed the cell's atoms again at its volume, to 0.003 eV/Å, and found its force constants by perturbation theory, at 500 eV and Γ. They were interpolated to 4×4×4 wavevectors, with the long-ranged forces of the Born charges. A mode's diffusivity sums its couplings to the others by the heat flux, and we gave that sum's delta function a Gaussian's standard deviation of 0.84 meV, which is four spacings of the lower half of the modes. The modes have Bose–Einstein statistics, and the structure is frozen at every temperature. Anharmonicity, the long free paths of sound waves, any electrons' heat and a film's interfaces are left out.", "known_error": "It usually reads low, and it failed its check on films. For about 55 bulk oxide glasses at room temperature, it gave a median 0.8 of the measured value, and 0.65 to 1.1 for eight in ten. About a quarter of those were measured as diffusivities, which we multiplied by our own heat capacities. For 19 oxide and nitride films the median was 0.8 too, but that range was 0.5 to 1.6, and it predicted the changes between one laboratory's films no better than assuming none. In–Zn and In–Ga–Zn oxides read 0.45 to 0.75, and no oxide of Hf or Zr could be checked. Other temperatures are nearly unchecked, and the cold values can be much lower still, as Si₃N₄'s was at 100 K.", "at_300_k_w_per_m_k": 0.679, "along_x_y_and_z_at_300_k_w_per_m_k": [0.644, 0.689, 0.706], "by_temperature_w_per_m_k": {"100 K": 0.396, "150 K": 0.519, "200 K": 0.597, "250 K": 0.647, "300 K": 0.679, "400 K": 0.717, "500 K": 0.737, "600 K": 0.749}}, "dielectric_response": {"method": "Perturbation theory in r²SCAN+rVV10 by our DFT code, on a shifted 2×2×2 mesh, with the ions' part from the harmonic modes at Γ. One soft mode can dominate that part in a cell.", "known_error": "These weren't themselves checked against measurements. In 356 oxide cells both constants were a median 2% above those of a method in VASP, whose static constant erred by about 25% against measured oxides. That one was 1.6 to 1.8 times too high for five of nine films with much La or Zr, and only 0.4 to 0.6 of the four highest measured constants, those of Nb₂O₅, SrTa₂O₆, LaLuO₃ and a bismuth borate.", "electronic_dielectric_constant": 3.99, "static_dielectric_constant": 22.4, "mean_born_charges_e": {"Al": 2.65, "La": 3.97, "O": -2.51}}, "run_times": ["r²SCAN+rVV10 relaxation, perturbation theory with a field and Allen–Feldman sums in our DFT code (100 atoms): 762 s on 16 vCPUs (AMD EPYC)."]}